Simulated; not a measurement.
{"formula": "MnGaPaO5", "space_group": "C2/c", "property": "magnetic ground state among collinear orders", "method": {"name": "r²SCAN+U (U = 1.7 eV on Mn)", "program": "dft", "known_error": "On oxides and halides with a U in our tests, it told rightly whether a magnet has a net moment or is an antiferromagnet in 158 of 184, missed measured ordered moments by 0.3 μB on average, and gave an order to 10 of 11 that really have none."}, "notes": ["The moments are spins alone, and a site's is that within a sphere whose radius is about 0.4 of its atom's shortest bond.", "A label such as O2 counts that element's sites, in the structure's order.", "The values with spin–orbit coupling rest on a further run, with no atom moved and the spins started along c. All the others leave it out.", "Few compounds of Pa have been made, so a missing competing phase is likelier than usual.", "In our tests on oxides of divalent Mn or Ni, the gap in r²SCAN with a U was mostly too narrow, by up to 1.8 eV.", "With spin–orbit coupling a gap in r²SCAN+U is usually too narrow, so it needn't be nearer the real one than the gap without."], "caution": "Some of these results are doubtful; see the notes after them.", "values": {"magnetic_order": "antiferromagnetic", "kind_of_order_is_decided_in_this_method": true, "net_moment_μB_per_formula_unit": 0.0, "site_moments_μB": {"Mn": [3.94, -3.94], "O2": [0.03, -0.03]}, "with_spin_orbit": {"sizes_of_spin_moments_μB": {"Mn": 3.94}}, "without_it_on_the_same_k_points": {"sizes_of_spin_moments_μB": {"Mn": 3.94}}, "list_of_orders": [{"order": "the ground state's order (spins opposed in all of the Mn–Mn pairs at 4.36 Å and all at 4.82 Å)", "energy_meV_per_magnetic_atom": -14.8}, {"order": "spins opposed in half of the Mn–Mn pairs at 4.36 Å and all at 4.82 Å", "energy_meV_per_magnetic_atom": -13.1}, {"order": "spins opposed in all of the Mn–Mn pairs at 4.36 Å and half at 4.82 Å", "energy_meV_per_magnetic_atom": -9.9}, {"order": "spins opposed in none of the Mn–Mn pairs at 4.36 Å and all at 4.82 Å", "energy_meV_per_magnetic_atom": -9.8}, {"order": "parallel spins", "energy_meV_per_magnetic_atom": 0}]}, "structure": {"cell": {"a": 5.943, "b": 9.442, "c": 6.833, "beta": 99.27}, "sites": [["Mn", "4e", 0, 0.3207, 0.25], ["Ga", "4a", 0, 0, 0], ["Pa", "4e", 0, 0.6599, 0.25], ["O", "4e", 0, 0.8978, 0.25], ["O", "8f", 0.1581, 0.1652, 0.1195], ["O", "8f", 0.1716, 0.4103, 0.4973]], "relaxed_in": "r²SCAN+U (U = 1.7 eV on Mn)", "starting_structure": "a calculated one from the Alexandria database"}, "ground_state": {"method": "r²SCAN+U", "program": "dft", "energy_above_hull_meV_per_atom": 275}, "notes_on_the_results": {"notes": ["By their coarse meshes of k-points, the list's energies can be several meV off.", "Spins are opposed in all of the Mn–Mn pairs at 4.36 Å and in all at 4.81 Å. The spins form alternating (001) layers, 3.4 Å apart.", "This is the lowest state found from ten collinear starts. The list's distances and energies, per Mn, are from rougher runs with fewer k-points, on the structure relaxed from parallel spins. With the two compared states relaxed and with the full k-points, this state lies 14.9 meV per Mn below parallel spins. The list leaves out further states, from −9.2 up."]}}